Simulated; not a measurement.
{"formula": "MgMn(OH)2Cl2", "space_group": "P3m1", "property": "band gap", "method": {"name": "HSE06, without phonons or spin–orbit coupling", "program": "dft"}, "notes": ["Whether the gap is direct is judged in the zone of the magnetic cell, which is 4 times as large as the crystal's primitive cell and folds its bands.", "Excitations within a partly filled d shell can absorb light far below this gap.", "The remaining notes are on the crystal's structure and ground state.", "r²SCAN+U+rVV10 can choose the wrong magnetic order, or give one to a crystal that really has none."], "caution": "The crystal's structure or ground state is in some doubt; see the notes after the results.", "structure": {"cell": {"a": 3.425, "c": 10.233}, "sites": [["Mg", "1a", 0, 0, 0], ["Mn", "1b", "1/3", "2/3", 0.4995], ["O", "1c", "2/3", "1/3", 0.0722], ["O", "1c", "2/3", "1/3", 0.5792], ["H", "1c", "2/3", "1/3", 0.1669], ["H", "1c", "2/3", "1/3", 0.674], ["Cl", "1a", 0, 0, 0.3346], ["Cl", "1b", "1/3", "2/3", 0.8404]], "relaxed_in": "r²SCAN+U+rVV10 (U = 1.7 eV on Mn)", "starting_structure": "a calculated one from the Open Quantum Materials Database"}, "values": {"band_gap_eV": 4.79, "gap_type": "direct", "least_direct_gap_eV": 4.79, "sizes_of_the_largest_moments_within_atomic_spheres_μB": {"Mn": 4.22}}, "ground_state": {"method": "r²SCAN+U+rVV10", "program": "dft", "energy_above_hull_meV_per_atom": 27, "band_gap_eV": 3.89, "magnetic_order": "antiferromagnetic"}, "notes_on_the_results": {"notes": ["The remaining notes are on the crystal's structure and ground state.", "In its magnetic order, a distortion shifts atoms by up to 0.01 Å, which is averaged out in the structure that is given."], "on_the_method": {"known_error": "We have no test on such salts of divalent manganese, and in our tests on ten ionic halides without moments, to which it gave 4 to 6 eV, HSE06 was 1.1 to 2.6 eV narrower than the measured band gap."}}, "run_times": {"this_property": ["HSE06 single point with band energies (32 atoms, 18 k-points, bands at 6 k-points, spin-polarised): 2.4 min on 16 vCPUs (Intel Xeon)."]}}